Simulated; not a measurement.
{"formula": "KUO2S", "space_group": "P4mm", "property": "orbital make-up of the electronic states", "method": {"name": "r²SCAN, with Löwdin's projections of the states", "program": "our DFT code", "known_error": "In our tests on 61 crystals, our DFT code and VASP agreed within 0.05 eV on a centre and 1 point on a share nine times in ten, but another choice of orbitals often changes a share by 10 to 60% of itself, and typically moves a centre by 0.1 eV, or by 0.3 for an early metal's d and 0.7 for a metal's p."}, "notes": ["Our DFT code projects the states on free atoms' orbitals, made orthogonal by Löwdin's method, and our own script averages over energy, so counts and shares are approximate.", "A shell's centre is the mean energy of the middle 80% of its filled states, over all its element's atoms, and its marks are the means around their 10% and 90% points. Its count includes its share of the bonds, so a formally empty shell has one too.", "What a shell has below the lowest energy that is counted, as in the 2s bands of N, O and F, is left out, so its count can be short.", "Energies are from the valence-band top, and states are counted down to −12 eV, or −17 for K 3p. A shell may have gaps between its marks, so its centre is a mean and needn't be a level. Weight in a distant band can pull a mark far out, and the centre too.", "In reality the 5f states of U are much changed by spin–orbit coupling and by correlation, which are left out, so their figures are only a rough guide.", "The shares of the highest filled and the lowest empty state are means over any states that are degenerate with them. Those within 0.3 eV can differ, since a flatter band nearby can outweigh that state.", "The rest of the states lies in shells that aren't named, such as most elements' outer s, or in no orbital, as between the atoms. Most metals' empty p shells aren't projected on, so their neighbours' counts and shares take in part of that weight.", "The d shell of U is wide enough to take in part of the neighbours' states, so its weight in the filled states can be too high.", "The remaining notes are on the crystal's structure and ground state.", "A partly filled 5f shell has several states in r²SCAN, and a calculation can end in one that is up to 0.1 eV per atom above the lowest, with another gap and another ranking of the magnetic orders.", "The ground state's moments on uranium are the spins alone, without the orbital moments that spin–orbit coupling brings. The real moments on uranium, and their order, may be quite different, or they may vanish.", "r²SCAN puts the filled 5f levels of uranium too high and the empty ones too low, so the real gap may be much wider than r²SCAN's, as it was by 1.5 to 2 eV in our tests of three dioxides.", "With spin–orbit coupling a gap in r²SCAN is usually too narrow, so it needn't be nearer the real one than the gap without.", "r²SCAN can choose the wrong magnetic order, or give one to a crystal that really has none."], "values": {"filled_shells": {"K 3p": {"electrons_per_atom": 6.0, "centre_eV": -12.7, "lower_mark_eV": -12.9, "upper_mark_eV": -12.3}, "U 6d": {"electrons_per_atom": 1.8, "centre_eV": -3.92, "lower_mark_eV": -7.6, "upper_mark_eV": -2.0}, "U 5f": {"electrons_per_atom": 2.6, "centre_eV": -1.66, "lower_mark_eV": -3.8, "upper_mark_eV": 0.0}, "O 2p": {"electrons_per_atom": 4.6, "centre_eV": -3.43, "lower_mark_eV": -4.8, "upper_mark_eV": -2.1}, "S 3p": {"electrons_per_atom": 4.7, "centre_eV": -1.52, "lower_mark_eV": -3.1, "upper_mark_eV": -1.0}}, "shares_within_0.3_eV_of_the_valence_band_top_percent": {"U 5f": 99}, "shares_within_0.3_eV_of_the_conduction_band_bottom_percent": {"U 5f": 89, "S 3p": 3, "O 2p": 2, "U 6d": 1, "the rest": 4}, "shares_of_the_highest_filled_state_percent": {"U 5f": 99}, "shares_of_the_lowest_empty_state_percent": {"U 5f": 93, "S 3p": 3, "O 2p": 1, "the rest": 3}}, "structure": {"cell": {"a": 4.259, "c": 5.401}, "sites": [["K", "1a", 0, 0, 0], ["U", "1b", 0.5, 0.5, 0.4247], ["O", "2c", 0.5, 0, 0.4053], ["S", "1b", 0.5, 0.5, 0.9191]], "relaxed_in": "r²SCAN", "starting_structure": "a calculated one from the Alexandria database"}, "ground_state": {"method": "r²SCAN", "program": "our DFT code", "energy_above_hull_meV_per_atom": 38, "magnetic_order": "antiferromagnetic"}, "notes_on_the_results": {"notes": ["The highest energy at which K 3p holds most of the states is −12.58 eV, and the next band begins 0.70 eV above that."]}, "run_times": {"this_property": ["Our DFT code, r²SCAN single point with density of states (10 atoms, 5×5×5 k-mesh, 11×11×11 k-mesh for the density of states, spin-polarised): 69 s on 16 vCPUs (Intel Xeon)."]}}